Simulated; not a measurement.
{"formula": "OsSi", "space_group": "P2_13", "property": "relaxed structure and ground state", "method": {"name": "LAK", "program": "VASP 6.6.1", "in_general": "The crystal is relaxed with density functional theory in VASP, a plane-wave PAW code, using LAK, a meta-GGA functional, with spin. DFT starts from a learned potential's guess (PET-MAD or PET-OMat) where that lies near the starting structure, and from the starting structure too where the guess goes far. A few collinear magnetic orders are tried wherever a moment survives, and the relaxation keeps the starting symmetry unless such an order lowers it. All this is at 0 K, for perfectly ordered crystals, without zero-point energy, spin–orbit coupling, a Hubbard U or long-range dispersion forces. VASP gives the energies, forces and stresses, and our own optimiser moves the atoms and the cell, with the stress corrected for the finite cutoff."}, "values": {"volume_Å3_per_atom": 13.63, "density_g_per_cm3": 13.3, "formation_energy_eV_per_atom": -0.341, "band_gap_eV": 0.75, "least_direct_gap_eV": 0.8, "magnetic_order": "none"}, "structure": {"cell": {"a": 4.777}, "sites": [["Os", "4a", 0.1285, 0.1285, 0.1285], ["Si", "4a", 0.4151, 0.4151, 0.4151]], "relaxed_in": "LAK", "starting_structure": "a measured one from the Crystallography Open Database", "before_relaxation": {"space_group": "P2_13", "cell": {"a": 4.729}, "sites": [["Os", "4a", 0.11, 0.11, 0.11], ["Si", "4a", 0.41, 0.41, 0.41]]}}, "measured": ["Measured at an unlisted temperature: a = 4.729 Å (Korst et al., Journal of Physical Chemistry 61, 1541, 1957; COD 1527671). The relaxed volume is 3.1% larger. In the measured cell, the relaxed fractional coordinates put every atom within 0.16 Å of its measured place."], "notes_on_the_results": {"notes": ["Relaxed OsSi: space group P2_13, 8 atoms in the primitive cell, 13.63 Å³ per atom, 13.30 g/cm³", "Neighbours: Os has 7 Si (1 at 2.37, 3 at 2.42 and 3 at 2.80 Å) and 6 Os at 2.93 Å. Si has 7 Os (1 at 2.37, 3 at 2.42 and 3 at 2.80 Å). The shortest Si–Si distance is 2.98 Å.", "Formation energy: −0.341 eV per atom, from hcp Os (space group P6_3/mmc) and Si (space group Fd-3m).", "Magnetism: no moments survive from a start with parallel spins.", "Band gap (LAK): 0.75 eV, indirect, from a point near k = (0.29, 0, 0) to a point near k = (0.39, 0, 0). At their nearest, the two edges' k-points lie 0.13 Å⁻¹ apart. The least direct gap is 0.80 eV, at a point near k = (0.35, 0, 0). Here k is in the reciprocal axes of the conventional cell."]}, "run_times": {"this_calculation": ["VASP, LAK single point, 3 runs (8 atoms): from 51 s (54 k-points, spin-polarised, light settings) to 65 s (250 k-points) on 4 vCPUs (Intel Xeon), summing to 3.0 min.", "The learned potential PET-OMat, finite-difference Hessian to precondition DFT's relaxation (8 atoms): 10 s on 4 vCPUs (AMD EPYC).", "VASP, LAK relaxation (8 atoms, 5×5×5 k-mesh, 3 steps): 2.2 min on 4 vCPUs (Intel Xeon).", "VASP, LAK single point with band energies (8 atoms, 250 k-points, bands at 85 k-points): 3.1 min on 4 vCPUs (Intel Xeon).", "Together these used 34 vCPU-minutes."]}}